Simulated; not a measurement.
{"formula": "NbCo5Al4", "space_group": "P4/mmm", "property": "relaxed structure and formation energy", "method": {"name": "r²SCAN", "program": "dft", "known_error": "On magnetic metals in our tests, it missed measured formation enthalpies by 0.08 eV per atom and volumes by 2% on average. Its competing phases and elements may have used any of our builds. Put on one zero, their energies agreed within 0.13 meV per atom in nine of ten, but about one magnetic run in fifty ended in another state."}, "notes": ["A learned potential took the relaxation's first steps, and DFT finished it. No distortion of lower symmetry was looked for, except any that an order of spins or orbitals brings, so the crystal may be unstable against one.", "The hull is built from a list of measured and predicted phases of these elements, in the same method. Most of those were relaxed by a learned potential and then loosely by DFT, which in a few left the potential's cell as it was.", "In our tests the cohesive energies of 22 transition metals missed by 0.4 eV per atom on average, and a compound carries its elements' errors in proportion.", "The states at the Fermi level are averaged over about 0.1 eV.", "A label such as Co1 counts that element's sites, in the structure's order.", "The formation energy is relative to bcc Nb, ferromagnetic fcc Co (lower in r²SCAN than its usual form) and fcc Al.", "Our list of phases has no other structure of this formula, so none was compared.", "r²SCAN puts the magnetic metals Cr, Fe and Co too low in energy beside many of their compounds, so one that has been made can seem unstable, most of all where that element is among its competing phases. In our tests, the formation energies of CoSb, Co₂P, Zr₂Co, HfCo₂, FeGe, FeSi and Cr₃Si lay about 0.1 to 0.2 eV per atom above measured ones, but those of Pt's alloys with Cr or Fe (CrPt₃, FePt, FePt₃ and Fe₃Pt) lay about as far below.", "r²SCAN can give a metal moments that are too large, or that the real one lacks, and can choose the wrong order."], "structure": {"cell": {"a": 2.821, "c": 15.091}, "sites": [["Nb", "1a", 0, 0, 0], ["Co", "1d", 0.5, 0.5, 0.5], ["Co", "2h", 0.5, 0.5, 0.1176], ["Co", "2h", 0.5, 0.5, 0.311], ["Al", "2g", 0, 0, 0.2144], ["Al", "2g", 0, 0, 0.405]], "relaxed_in": "r²SCAN", "before_relaxation": {"source": "a calculated one from the Alexandria database", "space_group": "P4/mmm", "cell": {"a": 2.821, "c": 15.238}, "sites": [["Nb", "1a", 0, 0, 0], ["Co", "1d", 0.5, 0.5, 0.5], ["Co", "2h", 0.5, 0.5, 0.1196], ["Co", "2h", 0.5, 0.5, 0.3113], ["Al", "2g", 0, 0, 0.2135], ["Al", "2g", 0, 0, 0.4048]]}}, "values": {"formation_energy_eV_per_atom": -0.445, "energy_above_hull_meV_per_atom": 61, "cohesive_energy_eV_per_atom": 4.89, "band_gap_eV": 0.0, "states_at_fermi_level_per_eV_per_atom": 0.34, "unenhanced_sommerfeld_coefficient_mJ_per_K2_per_mol_of_atoms": 0.8, "density_g_per_cm3": 6.85, "volume_Å3_per_atom": 12.01, "magnetic_order": "antiferromagnetic", "kind_of_order_is_decided_in_this_method": true, "net_moment_μB_per_formula_unit": 0.0, "dimensions_of_bonding": 3, "is_polar": false, "nearest_neighbours_Å": {"Co–Al": 2.45, "Nb–Co": 2.67}, "neighbours": {"Nb": "8 Co at 2.67 Å and 4 Nb at 2.82 Å", "Co1": "8 Al at 2.46 Å and 6 Co (4 at 2.82 and 2 at 2.85 Å)", "Co2": "4 Al at 2.47 Å, 4 Nb at 2.67 Å and 4 Co at 2.82 Å", "Co3": "8 Al (4 at 2.45 and 4 at 2.47 Å) and 6 Co (4 at 2.82, 1 at 2.85 and 1 at 2.92 Å)", "Al1": "8 Co at 2.47 Å and 5 Al (4 at 2.82 and 1 at 2.88 Å)", "Al2": "8 Co (4 at 2.45 and 4 at 2.46 Å) and 6 Al (4 at 2.82, 1 at 2.87 and 1 at 2.88 Å)"}, "shortest_distances_of_other_pairs_Å": {"Nb–Al": 3.24}, "lowest_mixture_of_other_formulas": [{"formula": "CoAl", "space_group": "Pm-3m", "share_of_atoms": 0.6, "formation_energy_eV_per_atom": -0.537, "structure_is_from": "the Materials Project"}, {"formula": "Co2NbAl", "space_group": "Fm-3m", "share_of_atoms": 0.4, "formation_energy_eV_per_atom": -0.458, "structure_is_from": "the Materials Project"}], "energy_above_that_mixture_meV_per_atom": 61}, "notes_on_the_results": {"notes": ["The relaxed crystal is itself among the listed phases, one from Alexandria."]}, "run_times": {"relaxation_and_ground_state": ["The learned potential PET-OMat, first guess at the structure, which DFT may not use (10 atoms): 13 s on 4 vCPUs (AMD EPYC).", "r²SCAN single point, 15 runs (10 atoms): from 9 s (392 k-points, light settings) to 52 s (392 k-points, spin-polarised, light settings) on 4 vCPUs (AMD EPYC), summing to 6.6 min.", "r²SCAN single point, 22 runs (spin-polarised): from 9 s (20 atoms, 196 k-points, light settings) to 34 s (20 atoms, 360 k-points) on 16 vCPUs (AMD EPYC), summing to 7.0 min.", "r²SCAN relaxation, 5 runs (spin-polarised): from 16 s (10 atoms, 507 k-points, 6 steps) to 43 s (20 atoms, 176 k-points, 8 steps) on 16 vCPUs (AMD EPYC), summing to 2.2 min.", "r²SCAN single point with band energies (20 atoms, 400 k-points, bands at 119 k-points, spin-polarised): 22 s on 16 vCPUs (AMD EPYC).", "Together these used 3.0 vCPU-hours."]}}